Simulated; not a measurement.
{"formula": "La2(C3H2O6)3·6H2O", "space_group": "R32", "property": "relaxed structure and formation energy", "method": {"name": "r²SCAN+rVV10", "program": "dft", "known_error": "On molecular and organic crystals with hydrogen in our tests, none with a Hubbard U, it put 14 formation energies 0.1 eV per atom below their measured enthalpies, and made volumes 5% too small, on average. Its competing phases and elements may have used one too. Put on one zero, their energies agreed within 0.13 meV per atom in nine of ten, but about one magnetic run in fifty ended in another state."}, "notes": ["The hull is built from a list of measured and predicted phases of these elements, in the same method. Most of those were relaxed by a learned potential and then loosely by DFT, which in a few left the potential's cell as it was.", "The formation energy leaves out zero-point energy, which matters with so much hydrogen.", "A label such as H1 counts that element's sites, in the structure's order.", "The formation energy is relative to double hcp La, H₂ molecules, graphite and O₂ molecules.", "Our list of phases has no other structure of this formula, so none was compared.", "The gap in r²SCAN+rVV10 is typically 20 to 30% too narrow, by our tests."], "values": {"formation_energy_eV_per_atom": -1.358, "energy_above_hull_meV_per_atom": 74, "cohesive_energy_eV_per_atom": 4.91, "band_gap_eV": 4.5, "gap_is_direct": false, "least_direct_gap_eV": 4.54, "density_g_per_cm3": 2.28, "volume_Å3_per_atom": 10.82, "magnetic_order": "none", "dimensions_of_bonding": 2, "is_polar": false, "nearest_neighbours_Å": {"H–O": 0.97, "C–O": 1.25, "La–O": 2.48}, "neighbours": {"La": "9 O (3 at 2.48, 3 at 2.54 and 3 at 2.57 Å)", "H1 and H2": "1 O at 0.99 to 1.00 Å, facing 1 O at 1.59 to 1.69 Å (O–H···O 171 to 174°)", "H3": "1 O at 0.97 Å, facing 1 O at 1.89 Å (O–H···O 174°)", "C1": "2 O at 1.39 Å (113° apart) and 2 C at 1.56 Å", "C2": "2 O at 1.25 and 1.26 Å (126° apart) and 1 C at 1.56 Å", "O1": "2 H at 0.97 and 0.99 Å (108° apart) and 1 La at 2.48 Å", "O2": "1 C at 1.26 Å and 1 La at 2.54 Å", "O3": "1 C at 1.25 Å", "O4": "1 H at 1.00 Å, 1 C at 1.39 Å and 1 La at 2.57 Å"}, "lowest_mixture_of_other_formulas": [{"formula": "H2O", "space_group": "R-3", "share_of_atoms": 0.509, "formation_energy_eV_per_atom": -1.067, "structure_is_from": "the Materials Project"}, {"formula": "La2(CO3)3", "space_group": "I2_13", "share_of_atoms": 0.264, "formation_energy_eV_per_atom": -2.474, "structure_is_from": "our own calculations"}, {"formula": "CO2", "space_group": "Pa-3", "share_of_atoms": 0.17, "formation_energy_eV_per_atom": -1.384, "structure_is_from": "the Materials Project"}, {"formula": "C", "share_of_atoms": 0.057}], "energy_above_that_mixture_meV_per_atom": 74}, "structure": {"cell": {"a": 9.725, "c": 21.002}, "sites": [["La", "6c", 0, 0, 0.2282], ["H", "18f", 0.0234, 0.832, 0.647], ["H", "18f", 0.0707, 0.5724, 0.7838], ["H", "18f", 0.0923, 0.8436, 0.8759], ["C", "9d", 0.462, 0, 0], ["C", "18f", 0.0189, 0.3073, 0.3918], ["O", "18f", 0.0084, 0.8259, 0.1439], ["O", "18f", 0.0351, 0.2759, 0.7602], ["O", "18f", 0.0573, 0.4929, 0.2683], ["O", "18f", 0.0589, 0.858, 0.3186]], "relaxed_in": "r²SCAN+rVV10", "before_relaxation": {"source": "a measured one from the Crystallography Open Database", "space_group": "R32", "cell": {"a": 9.75, "c": 21.285}, "sites": [["La", "6c", 0, 0, 0.2304], ["H", "18f", 0.011, 0.82, 0.652], ["H", "18f", 0.0713, 0.5777, 0.8002], ["H", "18f", 0.071, 0.834, 0.8782], ["C", "9d", 0.4612, 0, 0], ["C", "18f", 0.0196, 0.3092, 0.3912], ["O", "18f", 0.0081, 0.8267, 0.1457], ["O", "18f", 0.0332, 0.2723, 0.7595], ["O", "18f", 0.0521, 0.4887, 0.2695], ["O", "18f", 0.0592, 0.8589, 0.3196]]}}, "measured": ["Measured at 123 K: a = 9.750 Å and c = 21.285 Å (CrystEngComm, 2012; COD 7207586). The relaxed volume is 1.8% smaller. In the measured cell, the relaxed fractional coordinates put every atom but H within 0.06 Å of its measured place, and every H within 0.36 Å. A measured place of H is often rough, above all where it was found with X-rays, which hardly see H and put it too near the atom that it is bonded to."], "notes_on_the_results": {"notes": ["DFT reaches this structure both by itself and after a learned potential has taken the relaxation's first steps. No distortion of lower symmetry was looked for, except any that an order of spins or orbitals brings, so the crystal may be unstable against one.", "The strongest bonds, judged by their lengths, form layers, and the shortest contact between those is H–O at 1.69 Å. Between atoms other than H it is O–O at 2.67 Å.", "No moments survive from a start with parallel spins.", "The band gap is indirect, from a point near k = (0, 0, 1.21) to Γ. The least direct gap lies at a point near k = (0, 0, 1.21). Here k is in the reciprocal axes of the conventional cell."]}, "run_times": {"relaxation_and_ground_state": ["The learned potential PET-MAD, first guess at the structure, which DFT may not use (53 atoms): 14 s on 4 vCPUs (Intel Xeon).", "r²SCAN+rVV10 single point, 2 runs (53 atoms, 3×3×3 k-mesh, spin-polarised): 18 to 19 s each on 16 vCPUs (AMD EPYC).", "r²SCAN+rVV10 relaxation, 3 runs (53 atoms): from 21 s (80 k-points, 2 steps) to 27 s (3×3×3 k-mesh, 9 steps) on 16 vCPUs (AMD EPYC), summing to 70 s.", "r²SCAN+rVV10 single point with band energies, 3 runs (53 atoms, 3×3×3 k-mesh): from 18 s (bands at 18 k-points) to 25 s (bands at 31 k-points) on 16 vCPUs (AMD EPYC), summing to 66 s.", "Together these used 47 vCPU-minutes."]}}